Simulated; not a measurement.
{"formula": "ScFeP", "space_group": "P2_1/m", "property": "magnetic ground state among collinear orders", "method": {"name": "r²SCAN", "program": "dft", "known_error": "On metals of V to Ni other than oxides and halides in our tests, it told rightly whether a magnet has a net moment or is an antiferromagnet in 82 of 96, made strong magnets' net moments 14% too large on average, and gave moments to 13 of 22 that have no magnetic order. Its competing phases and elements may have used any of our builds. Put on one zero, their energies agreed within 0.13 meV per atom in nine of ten, but about one magnetic run in fifty ended in another state."}, "notes": ["The moments are spins alone, and a site's is that within a sphere whose radius is about 0.4 of its atom's shortest bond.", "A label such as Sc1 counts that element's sites, in the structure's order.", "Moments that are too large can reverse the polarisation's sign, as they do in iron.", "r²SCAN puts the magnetic metals Cr, Fe and Co too low in energy beside many of their compounds, so one that has been made can seem unstable, most of all where that element is among its competing phases.", "In our tests r²SCAN made most magnetic metals' net moments too large, a few by over half. A weak moment can be several times too large, and even a large one may not be real."], "caution": "Some of these results are doubtful; see the notes after them.", "structure": {"cell": {"a": 6.483, "b": 3.612, "c": 11.111, "beta": 89.74}, "sites": [["Sc", "2e", 0.0378, 0.25, 0.217], ["Sc", "2e", 0.5393, 0.25, 0.1195], ["Sc", "2e", 0.6494, 0.25, 0.4152], ["Fe", "2e", 0.0018, 0.25, 0.5775], ["Fe", "2e", 0.1258, 0.25, 0.9642], ["Fe", "2e", 0.6387, 0.25, 0.7053], ["P", "2e", 0.2469, 0.25, 0.417], ["P", "2e", 0.2591, 0.25, 0.7512], ["P", "2e", 0.7571, 0.25, 0.9138]], "relaxed_in": "r²SCAN", "starting_structure": "a calculated one from the Alexandria database"}, "values": {"magnetic_order": "ferromagnetic", "kind_of_order_is_decided_in_this_method": true, "net_moment_μB_per_formula_unit": 2.0, "magnetisation_T": 0.54, "site_moments_μB": {"Sc1": -0.19, "Sc2": -0.19, "Sc3": -0.22, "Fe1": 2.47, "Fe2": 2.43, "Fe3": 2.3, "P1": 0.03}, "spin_polarisation_at_fermi_level_percent": -62, "list_of_orders": [{"order": "parallel spins", "energy_meV_per_magnetic_atom": 0}, {"order": "spins opposed in none of the Fe1–Fe1 pairs at 2.50 Å, none of the Fe1–Fe3 pairs at 2.74 Å, all of the Fe2–Fe3 pairs at 4.28 Å and none of the Fe1–Fe3 pairs at 4.37 Å", "energy_meV_per_magnetic_atom": 21}, {"order": "spins opposed in none of the Fe1–Fe1 pairs at 2.50 Å, all of the Fe1–Fe3 pairs at 2.74 Å, none of the Fe2–Fe3 pairs at 4.28 Å and all of the Fe1–Fe3 pairs at 4.37 Å", "energy_meV_per_magnetic_atom": 27}, {"order": "spins opposed in all of the Fe1–Fe1 pairs at 2.50 Å, all of the Fe1–Fe3 pairs at 2.74 Å, none of the Fe2–Fe3 pairs at 4.28 Å and all of the Fe1–Fe3 pairs at 4.37 Å", "energy_meV_per_magnetic_atom": 128}]}, "ground_state": {"method": "r²SCAN", "program": "dft", "energy_above_hull_meV_per_atom": 73}, "notes_on_the_results": {"notes": ["By their coarse meshes of k-points, the list's energies can be several meV off.", "The polarisation is averaged over about 0.1 eV, and is negative since it favours the minority spin.", "Another structure of this formula, one built by analogy with a form of ScNiP, in space group Pnma, lies 11 meV per atom below the crystal.", "This is the lowest state found from 43 collinear starts. The list's distances and energies, per Fe, are from rougher runs with fewer k-points, on the structure relaxed from parallel spins. With the two compared states relaxed and with the full k-points, the best other state lies 18.7 meV per Fe higher. The list leaves out further states, from +30 up."]}}